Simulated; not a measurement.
{"material": "amorphous Si₈₃Al₁₇ oxynitride with 56% N", "family": "silicate glasses and oxynitrides", "design": {"base": "Si", "second": "Al", "second_percent": 17, "third": null, "third_percent": 0, "fourth": null, "fourth_percent": 0, "nitrogen": 56}, "nominal_atomic_percent": {"Al": 6.81, "N": 33.56, "O": 26.37, "Si": 33.25}, "method": "One cell of this glass, which learned potentials quenched from the melt and DFT then relaxed. One cell's values scatter about the glass's. Springs kept the hot anions from pairing. So fast a quench leaves more disorder than a real glass has, and the composition may really crystallise or unmix. VASP then calculated the cells in r²SCAN+rVV10 at one k-point, without spin. A cell counts as relaxed if no force is over 0.15 eV/Å. A learned potential proposes how the ions follow a strain or a field, and directions in which it slides are pinned. That can leave one cell's modulus a fifth too high. The moduli are Voigt's averages, an upper bound. Neighbours are counted within 1.32 times the cation's usual distance to its three nearest anions, and their means are over the cations. The mean bond length averages each kind of bond's median. The formation energy is from the elements' crystals and molecules, whose runs had their own cutoff and k-meshes, with no correction. The electrons' responses are plain r²SCAN's. The spectrum is of independent electrons on a finer mesh, with the empty bands raised by HSE06's shift. Tauc's line is fitted where α is 30,000 to 200,000 per cm, and no gap is given where it ends well below the cells' lowest transitions. The index is at 633 nm, from ε∞ in a finite field, with that spectrum's dispersion.", "check_against_measurements": {"summary": "Against measurements on dense films and bulk glasses of oxides and oxynitrides, this method's mean error, and its root-mean-square error in a change, were: density 1% low and 5% (45 cases); Young's modulus 18% low and 21% (29 cases); index 1% high and 3% (34 cases); dielectric constant κ 3% low and 37% (76 cases); Tauc gap 13% low and 23% (31 cases, and 1 with no value). Over amorphous materials of all sorts, they were 1% high and 2% for 50 bond lengths, and 1% high and 13% for 53 coordination numbers. No formation energy or thermal conductivity was compared.", "properties": {"density": {"bar": "met", "least_change_taken_as_resolved": "12%"}, "Young's modulus": {"bar": "missed, with an error in a change of 21% (23% among films), against a bar of 11% and 64% for predicting no change", "least_change_taken_as_resolved": "26%"}, "refractive index": {"bar": "missed, with an error in a change of 4.1% among films, against a bar of 3.5% and 19% for predicting no change", "least_change_taken_as_resolved": "7%"}, "dielectric constant κ": {"bar": "missed, with an error in a change of 37% (45% among films), against a bar of 15% and 90% for predicting no change", "least_change_taken_as_resolved": "45%"}, "Tauc gap": {"bar": "missed, with an error in a change of 23%, against a bar of 9% and 39% for predicting no change", "least_change_taken_as_resolved": "26%"}, "mean bond length": {"bar": "missed, with an error in a change of 2.7% among films, against a bar of 2% and 22% for predicting no change", "least_change_taken_as_resolved": "4%"}, "mean coordination number": {"bar": "missed, with an error in a change of 13% (15% among films), against a bar of 10% and 69% for predicting no change", "least_change_taken_as_resolved": "17%"}}}, "atoms_in_the_cell": {"Al": 7, "N": 33, "O": 25, "Si": 32}, "density_g_per_cm3": 2.942, "youngs_modulus_gpa": 199.614, "mean_coordination": 3.974, "mean_bond_length_angstrom": 1.719, "formation_energy_ev_per_atom": -1.88, "bulk_modulus_gpa": 121.852, "shear_modulus_gpa": 81.344, "failures": [], "structure_from_the_learned_potential": {"cubic_cell_side_angstrom": 10.336, "positions_angstrom": {"Al": [[1.061, 6.084, 6.187], [3.509, 4.054, 9.54], [7.591, 8.358, 9.774], [3.57, 3.594, 2.375], [2.622, 0.905, 8.349], [6.158, 5.202, 8.129], [7.403, 9.494, 4.6]], "N": [[2.37, 9.172, 6.096], [6.08, 8.298, 8.709], [7.426, 9.263, 6.4], [3.78, 7.725, 3.362], [6.076, 2.507, 4.461], [4.997, 8.379, 5.866], [2.56, 6.39, 1.7], [6.672, 3.866, 1.851], [4.392, 4.742, 8.115], [7.041, 5.286, 4.167], [6.72, 7.918, 3.921], [2.09, 2.591, 2.087], [1.72, 4.433, 6.764], [5.667, 6.495, 1.75], [4.049, 1.127, 4.988], [6.836, 6.401, 6.872], [6.21, 2.121, 9.742], [7.467, 1.235, 1.832], [1.35, 0.546, 4.233], [10.132, 9.895, 6.395], [1.06, 6.333, 4.261], [3.253, 2.073, 9.815], [8.756, 6.667, 2.49], [1.642, 9.732, 8.707], [0.543, 7.362, 7.491], [8.72, 0.307, 4.185], [5.754, 10.069, 3.392], [8.665, 6.823, 9.865], [0.866, 7.634, 10.307], [9.004, 9.061, 8.774], [3.652, 8.383, 0.281], [0.106, 5.073, 0.849], [2.18, 1.611, 6.747]], "O": [[1.831, 0.092, 0.836], [9.981, 2.624, 6.753], [0.727, 2.447, 10.091], [3.597, 7.868, 8.089], [10.149, 1.657, 2.417], [5.149, 0.203, 0.85], [4.278, 4.312, 0.811], [8.934, 7.052, 5.098], [10.313, 8.674, 3.697], [3.394, 4.856, 3.567], [8.042, 1.065, 7.871], [4.321, 0.054, 8.799], [3.057, 6.406, 6.12], [8.62, 3.076, 0.203], [4.192, 3.837, 5.757], [1.069, 3.069, 4.577], [2.141, 5.09, 9.649], [8.477, 3.033, 3.617], [4.578, 2.141, 2.378], [6.452, 5.12, 9.829], [9.007, 4.924, 6.194], [7.452, 3.59, 7.723], [5.533, 1.946, 7.179], [9.793, 4.341, 8.687], [7.187, 8.944, 1.044]], "Si": [[1.188, 2.92, 6.218], [1.518, 6.046, 0.42], [4.936, 2.429, 5.743], [6.467, 10.176, 1.743], [2.577, 6.254, 3.424], [5.79, 5.005, 0.931], [3.504, 7.979, 6.486], [1.935, 9.034, 10.251], [9.254, 6.261, 0.955], [1.907, 1.735, 0.653], [10.053, 3.714, 10.163], [10.244, 10.012, 4.65], [9.967, 7.643, 8.97], [1.12, 2.011, 3.341], [4.51, 8.681, 9.149], [5.123, 8.431, 4.139], [4.013, 7.35, 1.654], [1.036, 9.023, 7.23], [4.773, 1.198, 9.986], [8.668, 9.928, 7.347], [9.092, 3.815, 7.349], [2.536, 0.487, 5.468], [5.081, 1.321, 3.642], [7.217, 2.58, 0.8], [9.93, 7.116, 3.811], [6.996, 3.69, 3.586], [8.672, 1.517, 3.043], [6.372, 8.079, 6.978], [6.838, 2.079, 8.129], [7.842, 5.932, 5.582], [3.38, 4.815, 6.767], [7.001, 6.602, 2.978]]}}, "structure_relaxed_by_dft": {"cubic_cell_side_angstrom": 10.325, "positions_angstrom": {"Al": [[1.037, 6.065, 6.187], [3.511, 4.053, 9.526], [7.587, 8.349, 9.767], [3.579, 3.589, 2.371], [2.61, 0.901, 8.345], [6.156, 5.207, 8.124], [7.392, 9.486, 4.591]], "N": [[2.364, 9.16, 6.086], [6.073, 8.299, 8.709], [7.403, 9.272, 6.392], [3.779, 7.71, 3.367], [6.07, 2.506, 4.462], [4.985, 8.37, 5.868], [2.542, 6.396, 1.709], [6.675, 3.87, 1.852], [4.391, 4.744, 8.104], [7.049, 5.28, 4.169], [6.71, 7.907, 3.929], [2.094, 2.593, 2.086], [1.712, 4.425, 6.77], [5.657, 6.491, 1.757], [4.044, 1.122, 4.977], [6.836, 6.403, 6.874], [6.206, 2.115, 9.729], [7.458, 1.234, 1.823], [1.354, 0.545, 4.222], [10.114, 9.882, 6.378], [1.051, 6.307, 4.268], [3.253, 2.073, 9.809], [8.752, 6.672, 2.486], [1.63, 9.72, 8.698], [0.535, 7.354, 7.482], [8.711, 0.296, 4.165], [5.758, 10.056, 3.385], [8.647, 6.809, 9.847], [0.855, 7.617, 10.298], [8.989, 9.051, 8.755], [3.636, 8.368, 0.28], [0.098, 5.064, 0.853], [2.175, 1.608, 6.744]], "O": [[1.828, 0.092, 0.834], [9.958, 2.62, 6.735], [0.733, 2.445, 10.073], [3.591, 7.849, 8.081], [10.147, 1.647, 2.397], [5.151, 0.184, 0.834], [4.275, 4.311, 0.81], [8.924, 7.068, 5.094], [0.007, 8.659, 3.682], [3.398, 4.847, 3.559], [8.036, 1.076, 7.858], [4.299, 0.05, 8.791], [3.05, 6.393, 6.106], [8.609, 3.066, 0.181], [4.171, 3.827, 5.748], [1.063, 3.064, 4.573], [2.14, 5.079, 9.642], [8.473, 3.018, 3.609], [4.59, 2.137, 2.365], [6.454, 5.107, 9.82], [9.022, 4.943, 6.195], [7.444, 3.597, 7.703], [5.521, 1.94, 7.175], [9.791, 4.34, 8.676], [7.188, 8.925, 1.052]], "Si": [[1.184, 2.915, 6.214], [1.512, 6.034, 0.426], [4.924, 2.423, 5.736], [6.467, 10.161, 1.742], [2.572, 6.244, 3.433], [5.789, 5.007, 0.935], [3.494, 7.965, 6.479], [1.922, 9.019, 10.238], [9.247, 6.265, 0.95], [1.907, 1.737, 0.656], [10.044, 3.713, 10.155], [10.237, 9.997, 4.633], [9.941, 7.628, 8.957], [1.122, 2.011, 3.333], [4.5, 8.664, 9.144], [5.116, 8.422, 4.144], [4.001, 7.339, 1.657], [1.027, 9.016, 7.218], [4.769, 1.191, 9.974], [8.656, 9.924, 7.335], [9.086, 3.819, 7.339], [2.532, 0.482, 5.463], [5.085, 1.318, 3.638], [7.212, 2.585, 0.798], [9.923, 7.106, 3.806], [6.996, 3.686, 3.586], [8.669, 1.506, 3.025], [6.36, 8.082, 6.977], [6.83, 2.086, 8.117], [7.839, 5.942, 5.58], [3.37, 4.81, 6.764], [6.998, 6.598, 2.98]]}}, "run_times": ["melt and quench on the learned potential PET-MAD-S 1.6 (with VASP's single points, to correct its pressure), 6 runs (97 to 102 atoms): 4,495 to 7,331 s each on 4 vCPUs (AMD EPYC, Intel Xeon).", "r²SCAN+rVV10 relaxation in VASP, 6 runs (97 to 102 atoms): 162 to 518 s each on 16 vCPUs (AMD EPYC, Intel Xeon).", "r²SCAN response to a field in VASP, 4 runs (100 to 102 atoms): 447 to 640 s each on 16 vCPUs (AMD EPYC, Intel Xeon).", "r²SCAN+rVV10 force constants in VASP, 4 runs (100 to 102 atoms): 309 to 667 s each on 16 vCPUs (AMD EPYC, Intel Xeon).", "r²SCAN+rVV10 elastic constants in VASP, 6 runs (97 to 102 atoms): 384 to 663 s each on 16 vCPUs (AMD EPYC, Intel Xeon).", "HSE06 levels in VASP, 4 runs (100 to 102 atoms): 64 to 114 s each on 16 vCPUs (AMD EPYC).", "r²SCAN optical spectrum in VASP, 4 runs (100 to 102 atoms): 347 to 605 s each on 16 vCPUs (AMD EPYC, Intel Xeon)."]}